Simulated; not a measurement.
{"formula": "USc2NbC4", "space_group": "P2/m", "property": "electric field gradients and quadrupole couplings", "method": {"name": "r²SCAN", "program": "dft", "known_error": "In our tests on 74 crystals, 83 quadrupole couplings of various elements lay typically 10% from the measured ones, and within 25% four times in five, though small ones can be far off."}, "notes": ["The gradients are for atoms at rest. Vzz is the tensor's principal value of largest size. A coupling is the size of eQVzz/h, for the isotope's tabulated quadrupole moment Q (Stone, IAEA, INDC(NDS)-0833, 2021). A site's number counts its element's sites in the structure's order.", "Spin–orbit coupling is left out, which can move the gradients at and beside U. In our tests it moved some heavy elements' by next to nothing, and Bi's in Bi₂Se₃ by over half.", "The remaining notes are on the crystal's structure and ground state.", "In our tests against measurement, r²SCAN bound uranium's carbides too weakly, by 0.05 to 0.3 eV per atom, and most where they have least carbon.", "DFT can miss strong correlation in the 5f bands of uranium, so the real states at the Fermi level may be quite different."], "caution": "Some of these results are doubtful; see the notes after them.", "values": {"sites": {"U": {"Vzz_1e21_V_per_m2": null}, "Sc1": {"Vzz_1e21_V_per_m2": 1.17, "asymmetry": 0.0, "isotope": "45Sc", "quadrupole_coupling_size_MHz": 6.23, "highest_NQR_line_MHz": 1.33}, "Sc2": {"Vzz_1e21_V_per_m2": 1.14, "asymmetry": 0.59, "isotope": "45Sc", "quadrupole_coupling_size_MHz": 6.06, "highest_NQR_line_MHz": 1.25}, "Nb": {"Vzz_1e21_V_per_m2": -6.7, "asymmetry": 0.29, "Vzz_axis": "at 20° to its shortest bond (to C)", "isotope": "93Nb", "quadrupole_coupling_size_MHz": 51.8, "highest_NQR_line_MHz": 8.58}, "C1": {"Vzz_1e21_V_per_m2": -0.62, "asymmetry": 0.05}, "C2": {"Vzz_1e21_V_per_m2": -0.51, "asymmetry": 0.69}}}, "structure": {"cell": {"a": 5.69, "b": 3.327, "c": 5.794, "beta": 109.22}, "sites": [["U", "1a", 0, 0, 0], ["Sc", "1e", 0.5, 0.5, 0], ["Sc", "1g", 0.5, 0, 0.5], ["Nb", "1f", 0, 0.5, 0.5], ["C", "2m", 0.2331, 0, 0.7432], ["C", "2n", 0.2342, 0.5, 0.2548]], "relaxed_in": "r²SCAN", "starting_structure": "a calculated one from the Alexandria database"}, "ground_state": {"method": "r²SCAN", "program": "dft", "energy_above_hull_meV_per_atom": 7, "magnetic_order": "none"}, "notes_on_the_results": {"notes": ["In 10²¹ V/m², Vzz comes out as +18.3 (asymmetry 0.81) at U. That isn't given as a value, since the f shell may be partly filled, and this calculation can't be relied on for which of its orbitals are filled.", "By Löwdin's projections, Nb's d orbitals hold 3.74 electrons, and dxy + dx²−y² − (dxz + dyz)/2 − dz² is −0.08, with z along the axis of Vzz. These counts move charge from anions to cations, so they compare only between sites with like neighbours, and to about 0.03 electron. A positive imbalance makes Vzz more positive, but uneven p orbitals, which aren't counted, often outweigh it.", "At Sc1, Sc2, C1 and C2, a coarser mesh of k-points may change the gradient by up to a quarter, or by 0.04 × 10²¹ V/m² where it is small.", "Where the asymmetry is near 1, Vzz's sign and axis say little."]}, "run_times": {"this_property": ["r²SCAN single point with electric field gradients, 2 runs (8 atoms): 44 s (1,760 k-points) and 59 s (4,000 k-points) on 16 vCPUs (Intel Xeon).", "r²SCAN single point (8 atoms, 864 k-points): 23 s on 16 vCPUs (Intel Xeon).", "Together these used 34 vCPU-minutes."]}}